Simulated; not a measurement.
{"formula": "Nd4MnOSe6", "space_group": "P6_3mc", "property": "piezoelectric response", "method": {"name": "r²SCAN, from the Berry phases and stresses of strained cells, the Born charges and the vibrations at Γ, at 0 K, with those charges from Berry phases, and with the electronic permittivity in PBEsol+U (U = 3.9 eV on Mn), in its magnetic order", "program": "our DFT code", "known_error": "In our tests of r²SCAN on three crystals like wurtzite, d₃₃ was 2 to 20% from the measured one, and a soft crystal's coefficients, or those whose electrons' and atoms' parts largely cancel, can be much further off; none of those tests used our PAW files with 4f in the core or was on a magnet."}, "notes": ["The coefficients are the independent ones of one domain, in Voigt's notation, with x along a and y in the plane of a and b. e is for a held strain, and d for a free crystal. Both change sign in the inverted crystal.", "The remaining notes are on the crystal's structure and ground state.", "Nd is calculated as trivalent, with its 4f electrons held in the core, so their moment and levels are left out. Its PAW file is pslibrary's, regenerated with an added f projector that was set by agreement with VASP.", "r²SCAN can choose the wrong magnetic order, or give one to a crystal that really has none."], "caution": "Some of these results are doubtful; see the notes after them.", "structure": {"cell": {"a": 9.671, "c": 7.012}, "sites": [["Nd", "2b", "1/3", "2/3", 0], ["Nd", "6c", 0.2008, 0.7992, 0.454], ["Mn", "2a", 0, 0, 0.2851], ["O", "2b", "1/3", "2/3", 0.3355], ["Se", "6c", 0.1266, 0.8734, 0.0587], ["Se", "6c", 0.4689, 0.5311, 0.7381]], "relaxed_in": "r²SCAN", "starting_structure": "a measured one from the Crystallography Open Database"}, "values": {"largest_longitudinal_e_C_per_m2": 0.5, "largest_longitudinal_d_pC_per_N": 7.2, "largest_shear_d_pC_per_N": 17.3, "size_of_hydrostatic_d_pC_per_N": 2.6, "largest_longitudinal_g_mV_m_per_N": 33.8, "largest_thickness_coupling_k2_percent": 1.1, "largest_shear_thickness_coupling_k2_percent": 3.8, "largest_clamped_film_e31f_C_per_m2": 0.51, "largest_harvesting_figure_GPa": 1.2, "e_C_per_m2": {"e15": -0.49, "e31": -0.13, "e33": -0.3}, "d_pC_per_N": {"d15": -17.3, "d31": -0.2, "d33": -2.2}, "elastic_constants_GPa": {"C11": 111, "C12": 55.6, "C13": 45.8, "C33": 129, "C44": 28.4}}, "ground_state": {"method": "r²SCAN", "program": "our DFT code", "energy_above_hull_meV_per_atom": 18, "magnetic_order_without_4f_moments": "antiferromagnetic"}, "notes_on_the_results": {"notes": ["Perturbation theory here doesn't take r²SCAN with spin, so the electronic permittivity, on which k² and g rest in part, is PBEsol+U's. HSE06 gave no electronic permittivity. The response to a field didn't converge with the k-points of our usual mesh, and no finer one was run. So PBEsol stood in for HSE06, with a U of 3.9 eV on Mn. In our tests PBEsol+U's value was 8 to 34% above HSE06's in seven magnets, and 81% in one with a narrow gap, so it doesn't compare well with another crystal's in HSE06.", "The longitudinal e is largest in size along any direction 47° from c, at −0.50 C/m². Of that, +0.01 comes from the electrons with the atoms held, and −0.51 from the atoms' shifts, to which the vibration at 130 cm⁻¹ (53% Se, 27% Nd and 20% Mn, by kinetic energy) gives −0.34.", "A plate's most nearly longitudinal thickness vibration has a coupling k² of up to 1.1%, with the plate's normal along any direction 49° from c. Along it, the static permittivity with the cell held is 23.4, and the stiffness against stretching is 110 GPa. A shear thickness vibration's k² is up to 3.8%, with the normal along any direction normal to c. Its motion is along (x, y, z) = (0.00, 0.00, 1.00) if the normal lies along x, with an e of 0.49 C/m² in size and a stiffness at zero field of 28.4 GPa. The static permittivity along that normal is 23.9.", "In a film that its substrate holds in the plane, the transverse coefficient e₃₁,f, which is the charge on its faces for a stretch in the plane, is up to 0.51 C/m² in size, with the film's normal along any direction 59° from c. With that normal, e₃₁,f is +0.51 C/m² for a stretch along (x, y, z) = (−0.52, 0.00, 0.86) if the normal lies between x and z, against +0.13 for one across that. Of the +0.51, +0.04 comes from the electrons with the atoms held, and +0.47 from the atoms' shifts, to which the vibration at 55 cm⁻¹ (67% Nd and 32% Se, by kinetic energy) gives +0.40. The harvesting figure e₃₁,f²/ε is up to 1.2 GPa, with the normal along any direction 59° from c, where the film's relative permittivity is 24.0.", "In size, the largest longitudinal d is 7.2 pC/N, along any direction 52° from c. The largest voltage coefficient g of a plate with electrodes on its faces, which is d over the free crystal's permittivity, both along its normal, is 33.8 mV m/N, along any direction 51° from c. The largest shear coefficient of any cut is 17.3 pC/N in size, with the field along any direction normal to c, and the shear in a plane that contains the field. The hydrostatic coefficient, which is the polarisation that an equal pressure on all sides gives, is 2.6 pC/N in size. For a field along the polar axis, in whichever sense gives the larger result, the least of the three principal strain coefficients is 0.2 pC/N. That is no further from zero than its error of 0.8 pC/N, so its sign isn't settled.", "For comparison, the crystal was relaxed again and calculated wholly in PBEsol, with a U of 3.9 eV on Mn. Its volume there is 3.5% smaller. Its gap on the k-mesh is then 1.97 eV. That gives a largest longitudinal e of 0.38 C/m² and d of 4.7 pC/N. That relaxation, and any run in PBEsol with phonons or Berry phases, count in this record's times, but not in its values.", "The remaining notes are on the crystal's structure and ground state.", "Without a U, the gap in r²SCAN of a compound with moments on an open d shell can be several times too narrow."]}, "run_times": {"this_property": ["Our DFT code, r²SCAN finite-difference Γ-point phonons with their ground state (24 atoms, 36 k-points, spin-polarised): 21 min on 16 vCPUs (AMD EPYC).", "Our DFT code, r²SCAN single point with Berry-phase polarisation, 4 runs (24 atoms, 36 k-points, spin-polarised): 93 s to 2.0 min each on 4 vCPUs (AMD EPYC), summing to 7.3 min.", "Our DFT code, r²SCAN single point with Berry-phase polarisation, 20 runs (24 atoms, 36 k-points, spin-polarised): 37 to 61 s each on 16 vCPUs (AMD EPYC), summing to 16 min.", "Our DFT code, HSE06 single point (24 atoms, 12 k-points, spin-polarised): 5.5 min on 16 vCPUs (AMD EPYC).", "Our DFT code, HSE06 DFPT permittivity and Born charges with their ground state (24 atoms, 12 k-points, spin-polarised): 27 min on 32 vCPUs (AMD EPYC).", "Our DFT code, PBEsol+U single point (24 atoms, 36 k-points, spin-polarised): 2.1 min on 4 vCPUs (Intel Xeon).", "Our DFT code, PBEsol+U single point, 2 runs (24 atoms, 96 k-points, spin-polarised): 57 to 60 s each on 16 vCPUs (AMD EPYC).", "Our DFT code, PBEsol+U single point with band energies, 4 runs (24 atoms, 96 k-points, spin-polarised): from 1.8 min to 2.3 min (both of those: bands at 50 k-points) on 16 vCPUs (AMD EPYC), summing to 8.2 min.", "Our DFT code, PBEsol+U DFPT permittivity and Born charges with their ground state (24 atoms, 12 k-points, spin-polarised): 2.9 min on 16 vCPUs (AMD EPYC).", "Our DFT code, PBEsol+U DFPT permittivity and Born charges with their ground state (24 atoms, 36 k-points, 288-point k-mesh for the field's response in a reduced basis, spin-polarised): 12 min on 32 vCPUs (Intel Xeon).", "Our DFT code, PBEsol+U relaxation (24 atoms, 36 k-points, spin-polarised, 8 steps): 4.3 min on 16 vCPUs (AMD EPYC).", "Our DFT code, PBEsol+U DFPT Γ-point phonons, permittivity and Born charges with their ground state (24 atoms, 36 k-points, spin-polarised): 66 min on 32 vCPUs (AMD EPYC).", "Our DFT code, PBEsol+U single point with Berry-phase polarisation, 5 runs (24 atoms, 36 k-points, spin-polarised): 2.0 to 3.2 min each on 16 vCPUs (AMD EPYC), summing to 12 min.", "Together these used 76 vCPU-hours."]}}